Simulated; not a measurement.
{"formula": "Sr2NiSn6", "space_group": "P-3m1", "property": "electric field gradients and quadrupole couplings", "method": {"name": "r²SCAN", "program": "our DFT code", "known_error": "In our tests on 74 crystals, 83 quadrupole couplings of various elements lay typically 10% from the measured ones, and within 25% four times in five, though small ones can be far off."}, "notes": ["The gradients are for atoms at rest. Vzz is the tensor's principal value of largest size. A coupling is the size of eQVzz/h, for the isotope's tabulated quadrupole moment Q (Stone, IAEA, INDC(NDS)-0833, 2021).", "Spin–orbit coupling is left out, which can move the gradients at and beside Sn. In our tests it moved some heavy elements' by next to nothing, and Bi's in Bi₂Se₃ by over half.", "The gradient at Ni is less sure than the known error says. In our repeats of gradients over 0.3 × 10²¹ V/m² that passed our other checks, our DFT code's and VASP's sizes differed by over a quarter at 17 of 48 sites of Ni and 12 of 44 of Ir, against 4% of all others.", "The remaining notes are on the crystal's structure and ground state.", "r²SCAN puts grey tin, the reference for Sn, about 0.1 eV per atom too far below white tin, the metal (against the real difference in Mehl et al., arXiv:2010.07168). So a metal's formation energy can be about 0.1 eV too high for each Sn atom, as our fit to measured intermetallics also finds, with a wide scatter. That changes its energy above the hull only where elemental Sn is a competing phase."], "caution": "Some of these results are doubtful; see the notes after them.", "structure": {"cell": {"a": 6.814, "c": 5.917}, "sites": [["Sr", "2d", "1/3", "2/3", 0.1772], ["Ni", "1a", 0, 0, 0], ["Sn", "6i", 0.1645, 0.8355, 0.7007]], "relaxed_in": "r²SCAN", "starting_structure": "a calculated one from the Alexandria database"}, "values": {"sites": {"Sr": {"Vzz_1e21_V_per_m2": 0.92, "asymmetry": 0.0, "isotope": "87Sr", "quadrupole_coupling_size_MHz": 6.81, "highest_NQR_line_MHz": 1.13}, "Ni": {"Vzz_1e21_V_per_m2": -0.91, "asymmetry": 0.0, "Vzz_axis": "along c", "isotope": "61Ni", "quadrupole_coupling_size_MHz": 3.58, "highest_NQR_line_MHz": 1.79}, "Sn": {"Vzz_1e21_V_per_m2": -9.23, "asymmetry": 0.51}}}, "ground_state": {"method": "r²SCAN", "program": "our DFT code", "energy_above_hull_meV_per_atom": 61, "magnetic_order": "none"}, "notes_on_the_results": {"notes": ["By Löwdin's projections, Ni's d orbitals hold 8.95 electrons, and dxy + dx²−y² − (dxz + dyz)/2 − dz² is +0.08, with z along the axis of Vzz. These counts move charge from anions to cations, so they compare only between sites with like neighbours, and to about 0.03 electron. A positive imbalance makes Vzz more positive, but uneven p orbitals, which aren't counted, often outweigh it.", "At Sr and Sn, a coarser mesh of k-points may change the gradient by up to a quarter, or by 0.04 × 10²¹ V/m² where it is small."]}, "run_times": {"this_property": ["Our DFT code, r²SCAN single point with electric field gradients, 2 runs (9 atoms): 12 s (900 k-points) and 22 s (2,058 k-points) on 16 vCPUs (AMD EPYC).", "Our DFT code, r²SCAN single point (9 atoms, 486 k-points): 48 s on 4 vCPUs (AMD EPYC).", "Together these used 12 vCPU-minutes."]}}